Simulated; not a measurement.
{"formula": "Cs2CuI3Br", "space_group": "Immm", "property": "band gap", "method": {"name": "HSE06, without phonons or spin–orbit coupling", "program": "dft", "known_error": "In our tests HSE06 and r²SCAN disagreed on which magnets are half-metals, as on Co₂MnSi and Co₂FeSi, and we have no test of one spin's gap against measurement."}, "notes": ["HSE06 exaggerates a metal's splitting of the spins, and can make a half-metal of one that really has no such gap, or no moments.", "The calculation keeps the crystal's symmetry, so it could miss a gap that needs orbitals or charges to order, or atoms to pair.", "The remaining notes are on the crystal's structure and ground state.", "r²SCAN binds monovalent Cu in halides too weakly against divalent Cu and the metal, by 0.3 to 0.5 eV for each Cu atom in our tests against measurement. So it makes the real CuCl, CuBr and CuI unstable, and halides with less Cu too stable.", "Without a U, r²SCAN+rVV10 can turn an insulating oxide or halide with moments into a metal.", "r²SCAN+rVV10 can give a metal moments that are too large, or that the real one lacks, and can choose the wrong order."], "caution": "Some of these results are doubtful; see the notes after them.", "values": {"band_gap_eV": 0.0, "gap_of_one_spin_eV": 3.37, "sizes_of_the_largest_moments_within_atomic_spheres_μB": {"Cu": 0.45, "I": 0.1}}, "structure": {"cell": {"a": 5.508, "b": 5.612, "c": 17.994}, "sites": [["Cs", "4i", 0, 0, 0.3625], ["Cu", "2a", 0, 0, 0], ["I", "2b", 0, 0.5, 0.5], ["I", "4i", 0, 0, 0.1499], ["Br", "2d", 0.5, 0, 0.5]], "relaxed_in": "r²SCAN+rVV10", "starting_structure": "a calculated one from the Alexandria database"}, "ground_state": {"method": "r²SCAN+rVV10", "program": "dft", "energy_above_hull_meV_per_atom": 55, "band_gap_eV": 0.0, "band_gap_with_spin_orbit_eV": 0.0, "magnetic_order": "ferromagnetic", "kind_of_order_is_decided_in_this_method": false}, "notes_on_the_results": {"notes": ["It is a half-metal in HSE06: the majority spin has a gap of 3.37 eV, with the Fermi level about 0.1 eV above the gap's lower edge.", "In r²SCAN+rVV10 it isn't a half-metal.", "HSE06's run for the gap ends with other moments than the ground state's: the net moment per formula unit goes from 0.46 to 1.00 μB.", "The remaining notes are on the crystal's structure and ground state.", "The magnetic order is undecided, since a rougher run with opposed spins, which are slight within the atomic spheres, ended near or below parallel spins and wasn't followed up.", "Spin–orbit coupling takes the ground state's largest spin moment from 0.26 to 0.12 μB."]}, "run_times": {"this_property": ["HSE06 single point with band energies (7 atoms, 64 k-points, bands at 6 k-points, spin-polarised): 82 s on 16 vCPUs (Intel Xeon).", "PBEsol+U single point (7 atoms, 9 k-points, spin-polarised): 8 s on 4 vCPUs (Intel Xeon).", "HSE06 single point (7 atoms, 64 k-points, spin-polarised): 86 s on 16 vCPUs (Intel Xeon).", "Together these used 45 vCPU-minutes."]}}